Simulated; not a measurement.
{"formula": "Hf6NbZn5", "space_group": "Immm", "property": "orbital make-up of the electronic states", "method": {"name": "r²SCAN, with Löwdin's projections of the states", "program": "our DFT code", "known_error": "In our tests on 61 crystals, our DFT code and VASP agreed within 0.05 eV on a centre and 1 point on a share nine times in ten, but another choice of orbitals often changes a share by 10 to 60% of itself, and typically moves a centre by 0.1 eV, or by 0.3 for an early metal's d and 0.7 for a metal's p."}, "notes": ["Our DFT code projects the states on free atoms' orbitals, made orthogonal by Löwdin's method, and our own script averages over energy, so counts and shares are approximate.", "A shell's centre is the mean energy of the middle 80% of its filled states, over all its element's atoms, and its marks are the means around their 10% and 90% points. Its count includes its share of the bonds, so a formally empty shell has one too.", "In our tests against measurement (in arXiv:1505.05245 and arXiv:2007.11150), r²SCAN put the d states of Zn and Cd 1.6 to 3.2 eV too high.", "Energies are from the Fermi level, and states are counted down to −17 eV. A shell may have gaps between its marks, so its centre is a mean and needn't be a level. Weight in a distant band can pull a mark far out, and the centre too.", "Densities of states are of both spins, and are converged to about 5%, except beside narrow peaks and in dips. Those at the Fermi level are averaged over about 0.1 eV, so beside a steep edge they take in its tail.", "The rest of the states lies in shells that aren't named, such as most elements' outer s, or in no orbital, as between the atoms. Most metals' empty p shells aren't projected on, so their neighbours' counts and shares take in part of that weight.", "These states are calculated without spin–orbit coupling, which would split Hf 5d."], "structure": {"cell": {"a": 4.71, "b": 6.569, "c": 14.088}, "sites": [["Hf", "4g", 0, 0.2523, 0], ["Hf", "8l", 0, 0.25, 0.3329], ["Nb", "2b", 0, 0.5, 0.5], ["Zn", "2c", 0.5, 0.5, 0], ["Zn", "4i", 0, 0, 0.1623], ["Zn", "4j", 0.5, 0, 0.3325]], "relaxed_in": "r²SCAN", "starting_structure": "a calculated one from the Alexandria database"}, "values": {"filled_shells": {"Hf 5d": {"electrons_per_atom": 3.4, "centre_eV": -1.72, "lower_mark_eV": -5.0, "upper_mark_eV": -0.3}, "Nb 4d": {"electrons_per_atom": 4.7, "centre_eV": -1.2, "lower_mark_eV": -3.4, "upper_mark_eV": -0.3}, "Zn 3d": {"electrons_per_atom": 9.9, "centre_eV": -7.14, "lower_mark_eV": -7.3, "upper_mark_eV": -7.0}}, "states_at_the_fermi_level_per_eV_per_atom": 0.77, "mean_states_per_eV_per_atom_in_ranges_from_the_fermi_level": {"−1.5 to 0 eV": 0.9, "−0.3 to 0 eV": 1.05, "0 to 0.3 eV": 0.54, "0 to 1.5 eV": 0.52}, "shares_at_the_fermi_level_percent": {"Hf 5d": 72, "Nb 4d": 10, "Zn 3d": 1, "the rest": 18}, "states_at_the_fermi_level_per_eV_per_atom_of_its_element": {"Hf 5d": 1.11, "Nb 4d": 0.89, "Zn 3d": 0.022}}, "ground_state": {"method": "r²SCAN", "program": "our DFT code", "energy_above_hull_meV_per_atom": 23, "magnetic_order": "none"}, "notes_on_the_results": {"notes": ["Within 1.5 eV of the Fermi level the density of states, per eV and atom and averaged over about 0.1 eV, is highest (1.27) at −0.50 eV. It stays above half of that from −1.18 to +0.08 eV. Within 1.5 eV of the Fermi level it is lowest (0.17) at +0.65 eV."]}, "run_times": {"this_property": ["Our DFT code, r²SCAN single point with density of states (12 atoms, 8×8×8 k-mesh, 15×15×15 k-mesh for the density of states): 2.6 min on 16 vCPUs (Intel Xeon)."]}}